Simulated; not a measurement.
{"formula": "Ce4MoO10", "space_group": "R-3m", "property": "orbital make-up of the electronic states", "method": {"name": "r²SCAN+U (U = 1 eV on Ce and 2.7 eV on Mo), with Löwdin's projections of the states", "program": "dft", "known_error": "We haven't tested it with a U on an f shell, and without a U another choice of orbitals often changes a share by 10 to 60% of itself, and typically moves a centre by 0.1 eV, or by 0.3 for an early metal's d and 0.7 for a metal's p."}, "notes": ["The DFT code projects the states on free atoms' orbitals, made orthogonal by Löwdin's method, and our own script averages over energy, so counts and shares are approximate.", "A shell's centre is the mean energy of the middle 80% of its filled states, over all its element's atoms, and its marks are the means around their 10% and 90% points. Its count includes its share of the bonds, so a formally empty shell has one too.", "What a shell has below the lowest energy that is counted, as in the 2s bands of N, O and F, is left out, so its count can be short.", "Energies are from the valence-band top, and states are counted down to −12 eV. A shell may have gaps between its marks, so its centre is a mean and needn't be a level. Weight in a distant band can pull a mark far out, and the centre too.", "The U lowers the filled states of the shell that it acts on and raises the empty ones, so these figures depend on its size.", "The shares of the highest filled and the lowest empty state are means over any states that are degenerate with them. Those within 0.3 eV can differ, since a flatter band nearby can outweigh that state.", "The rest of the states lies in shells that aren't named, such as most elements' outer s, or in no orbital, as between the atoms. Most metals' empty p shells aren't projected on, so their neighbours' counts and shares take in part of that weight.", "The d shell of Ce is wide enough to take in part of the neighbours' states, so its weight in the filled states can be too high.", "These states are calculated without spin–orbit coupling, which would split Ce 4f.", "The remaining notes are on the crystal's structure and ground state.", "The gap in r²SCAN+U may be too narrow, but a U on Mo or W can also open a gap in a crystal that is really a metal.", "r²SCAN+U can choose the wrong magnetic order, or give one to a crystal that really has none."], "caution": "The crystal's structure or ground state is in some doubt; see the notes after the results.", "structure": {"cell": {"a": 3.775, "c": 46.394}, "sites": [["Ce", "6c", 0, 0, 0.2013], ["Ce", "6c", 0, 0, 0.3961], ["Mo", "3a", 0, 0, 0], ["O", "6c", 0, 0, 0.0449], ["O", "6c", 0, 0, 0.1495], ["O", "6c", 0, 0, 0.2532], ["O", "6c", 0, 0, 0.3455], ["O", "6c", 0, 0, 0.448]], "relaxed_in": "r²SCAN+U (U = 1 eV on Ce and 2.7 eV on Mo)", "starting_structure": "a calculated one from the Alexandria database"}, "values": {"filled_shells": {"Ce 5d": {"electrons_per_atom": 1.3, "centre_eV": -3.99, "lower_mark_eV": -5.1, "upper_mark_eV": -2.3}, "Ce 4f": {"electrons_per_atom": 0.8, "centre_eV": -2.35, "lower_mark_eV": -3.7, "upper_mark_eV": -1.4}, "Mo 4d": {"electrons_per_atom": 3.7, "centre_eV": -3.21, "lower_mark_eV": -5.5, "upper_mark_eV": -0.5}, "O 2p": {"electrons_per_atom": 4.7, "centre_eV": -3.03, "lower_mark_eV": -4.8, "upper_mark_eV": -1.6}}, "shares_within_0.3_eV_of_the_valence_band_top_percent": {"Mo 4d": 42, "O 2p": 42, "Ce 4f": 10, "Ce 5d": 2, "the rest": 4}, "shares_within_0.3_eV_of_the_conduction_band_bottom_percent": {"Ce 4f": 98, "O 2p": 1, "Ce 5d": 1}, "shares_of_the_highest_filled_state_percent": {"O 2p": 42, "Mo 4d": 41, "Ce 4f": 12, "Ce 5d": 2, "the rest": 4}, "shares_of_the_lowest_empty_state_percent": {"Ce 4f": 99, "the rest": 1}, "other_spins_edge_below_the_valence_band_top_eV": 1.04, "other_spins_edge_above_the_conduction_band_bottom_eV": 0.01, "top_and_bottom_have_opposite_spins": false}, "ground_state": {"method": "r²SCAN+U", "program": "dft", "energy_above_hull_meV_per_atom": 47, "magnetic_order": "ferromagnetic", "kind_of_order_is_decided_in_this_method": false}, "notes_on_the_results": {"notes": ["The remaining notes are on the crystal's structure and ground state.", "The magnetic order is undecided, since the lowest states are too close to rank with confidence.", "The electrons with a U may settle in several states, and this is the lowest that a search found in this cell.", "A U works against bonds between atoms of Mo or W, and favours moments in their place. In this crystal, atoms of Mo or W have moments, and their polyhedra share edges or faces. Not all such neighbours really bond. But if these do, their moments, their couplings and the gap may be false, and a form with shorter bonds may be more stable. An oxide may also seem much more stable than it is: of 36 with such moments, the U lowered the energy above the hull in 28, and by over 100 meV per atom in 11."]}, "run_times": {"this_property": ["r²SCAN+U single point with density of states (15 atoms, 8×8×8 k-mesh, 17×17×17 k-mesh for the density of states, spin-polarised): 2.8 min on 16 vCPUs (Intel Xeon)."]}}